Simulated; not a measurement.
{"subject": "Diffusion of one Mo adatom on Ir(111) with a quarter monolayer of Cl", "series": ["Adatoms on Ir(111) with a quarter monolayer of Cl, in which the adatom changes", "Mo adatoms on Ir(111), with a quarter monolayer of an adsorbate, in which the adsorbate changes"], "substrate": "The cell has Ir₆₄Cl₄ and one adatom, in 10.83 × 10.83 Å at 60°, and is 23.7 Å high. It was cut from the fcc crystal (a = 3.830 Å in PBEsol), with close-packed rows along x, and its lowest 32 atoms are held. The added element's arrangement is a chosen model, p(2×2) and begun in the fcc hollows, and wasn't compared with others, such as mixed, clustered or misfitted ones. The clean slab was relaxed in each semilocal method, also from one random shake, which found nothing lower by over 0.02 eV. No other reconstruction was tried, whatever the real face does.", "method": {"PBEsol": "Plane-wave PAW in the DFT code, with a cutoff of 420 eV (the middle of a smooth one), 3 × 3 k-points centred on Γ, Gaussian smearing of 0.15 eV extrapolated to zero, and a dipole correction. Sites and saddles were run without spin, unless a test of each found a lower magnetic state. Each site and saddle is converged to 0.03 eV/Å on DFT's own forces, and each saddle's DFT curvature along its path is negative or nearly zero, unless a doubt says otherwise. Forces had an SCF tolerance of 1e-6 eV an atom, which is looser than the default. Each energy had the default, and the program's search for lower electronic states. In a magnetic slab that search keeps the order of the slab's moments.", "r²SCAN+rVV10": "Converged in the same way at its own lattice constant (+0.1%), with a cutoff of 570 eV. Its points began at PBEsol's, and it had no search of its own for other sites or paths.", "RPBE": "Converged in the same way at its own lattice constant (+1.5%), with a cutoff of 420 eV. Its points began at PBEsol's, and it had no search of its own for other sites or paths.", "search": "The learned potential PET-MAD-S v1.6.0 and then PET-OMAD-S v1.0.0, corrected to this case's 15 PBEsol points, proposed the structures. From 10 unlike places it found 1 site and traced 1 path between sites. Exchange with the surface's atoms isn't covered. Every energy here is DFT's, but which sites a saddle joins, and the stability of each point in other directions, rest on that corrected potential.", "left_out": "The energies have no zero-point or thermal part, and no spin–orbit coupling. The cell is neutral, and the surface has no defects but those named."}, "known_errors": ["No measurement on a strained, capped, alloyed or partly covered metal was compared. Against 87 measured barriers on flat faces, mostly of metals, r²SCAN+rVV10's median error is 26% (0.08 eV), more often too high than too low, which misses our mark of 20%. Between cases that share an adatom or a substrate and differ by over 0.1 eV, it has the right order in 169 of 186 pairs, with a mean error of 47% of the mean difference. The measurements have errors too, and those of different laboratories sometimes differ severalfold. On the 67 that all three have, the median errors are 25% in r²SCAN+rVV10, 26% in PBEsol and 19% in RPBE.", "Against 26 measured adsorption energies of metal atoms, nearly all on metals, r²SCAN+rVV10's median error is 26% (0.53 eV; always guessing the measured median gives 15%), and it binds too strongly in 21. That misses our mark of 10%.", "A harder search from other starts, begun on another potential, was made for 24 random cases of this sort. It changed none of 31 barriers by over 0.03 eV, and 2 more had a value in only one of the searches. Rearranged structures are only met by chance, and it met one over 0.1 eV below the usual search's lowest in 1 of those cases. In one its lowest site was 1.6 eV (20%) higher.", "In 15 random cases on flat metals, two more layers with a finer k-mesh and more vacuum changed barriers by a mean of 0.01 eV (2% of their mean size) and at most 0.03 eV, and adsorption energies by a mean of 0.04 eV (1% or less of their mean size) and at most 0.14 eV. In 1 case the larger cell gave no barrier. In one more the two cells' lowest sites were unlike structures, 2.8 eV apart.", "In 11 random cases on flat metals, a wider cell changed barriers by a mean of 0.01 eV (3% of their mean size) and at most 0.07 eV, and adsorption energies by a mean of 0.04 eV (1% of their mean size) and at most 0.11 eV. In one more the two cells' lowest sites were unlike structures, 1.1 eV apart."], "meanings": "An adsorption energy is from the clean slab and the free atom, and is negative where the atom binds. A barrier for hopping is the highest saddle on the lowest route that was found from the adatom's lowest site to a copy of it, less that site's energy. A structure counts as rearranged, and not as a site, if an atom of the slab has left its place, or if the adatom lies over 2 Å below where it would touch the slab from above (by covalent radii). The capping Cl isn't counted in that height, so a site may lie between the caps or under them. At a site the Cl may have moved to the next hollow, but not off the slab.", "doubts": ["Some of these results are doubtful; see the notes after them."], "energies_eV": {"adsorption energy": {"PBEsol": -5.176, "r²SCAN+rVV10": -4.223, "RPBE": -4.094}, "adsorption energy in the rearranged structure": {"PBEsol": -7.531}}, "not_found": ["PBEsol has no barrier for hopping in the easiest direction, as the paths that were tried lead down into a rearranged structure."], "agreement_between_methods": ["The adsorption energy spans 1.082 eV among these 3 methods, or 24% of their mean size.", "They agree on the sign of each energy that more than one of them gives."], "sites_and_saddles_in_PBEsol": {"lowest site": {"nearest_neighbours_A": "3 Ir at 2.35", "height_over_the_clean_slab's_outermost_atom_A": -0.16, "most_displaced_atom_of_the_slab": "Cl, by 1.02 Å, with its neighbours 2 Ir at 2.46 Å", "adatom's_Bader_charge_e": 0.77, "adatom's_Hirshfeld_moment_muB": 0.0, "change_in_the_work_function_eV": -0.4, "atoms_around_the_adatom_A": "Mo 0.00 0.00 0.00; Ir -1.40 0.81 -1.70; Ir 0.00 -1.62 -1.70; Ir 1.40 0.81 -1.70; Ir -2.71 -1.57 -1.76; Ir 2.72 -1.57 -1.76; Ir 0.00 3.14 -1.76; Ir 0.00 0.00 -3.96; Cl 3.57 2.06 0.33; Cl 0.00 -4.13 0.33; Cl -3.58 2.07 0.33"}, "rearranged structure": {"energy_over_the_lowest_site_eV": -2.355, "nearest_neighbours_A": "1 Cl at 2.25, 1 Cl at 2.31, 1 Ir at 2.33, 1 Ir at 2.34", "height_over_the_clean_slab's_outermost_atom_A": 0.02, "most_displaced_atom_of_the_slab": "Cl, by 2.83 Å, with its neighbours 1 Mo at 2.25 Å", "adatom's_Bader_charge_e": 1.28, "adatom's_Hirshfeld_moment_muB": 0.0, "change_in_the_work_function_eV": 0.2, "atoms_around_the_adatom_A": "Mo 0.00 0.00 0.00; Cl 1.30 -0.82 1.64; Cl -1.90 1.11 0.68; Ir -0.52 -1.36 -1.82; Ir 0.94 1.11 -1.83; Ir -1.91 1.10 -1.84; Ir 2.24 -1.26 -1.92; Ir -3.23 -1.27 -1.95; Ir -0.52 3.45 -1.93; Ir -0.50 0.31 -4.10; Ir 0.86 -3.59 -1.92"}}, "clean_surface": {"work_function_eV": {"PBEsol": 4.87, "r²SCAN+rVV10": 5.05, "RPBE": 4.98}, "largest_Hirshfeld_moment_of_an_atom_muB": {"PBEsol": 0.0, "r²SCAN+rVV10": 0.41, "RPBE": 0.0}}, "free_atom": {"moment_muB": {"PBEsol": 6.0, "r²SCAN+rVV10": 6.0, "RPBE": 6.0}}, "notes_on_the_results": {"doubts": ["The search met a structure in which the atom has gone beneath the surface, or displaced or reacted with its atoms, and which is 2.35 eV lower in PBEsol. So any barriers are those of a metastable adatom, and the barrier to that structure, which wasn't calculated, may be lower.", "The clean slab is magnetic in r²SCAN+rVV10 (up to 0.41 μB on an atom), but not in PBEsol and RPBE. That magnetism may be an error of the functional, which its values then carry."]}, "run_times": ["r²SCAN+rVV10 relaxation of a bulk metal in the DFT code (1 atoms): 12 s on 8 vCPUs (AMD EPYC).", "r²SCAN+rVV10 relaxation of a clean slab (68 atoms): 1,620 s on 16 vCPUs (AMD EPYC).", "PBEsol relaxation of a bulk metal in the DFT code (1 atoms): 8 s on 8 vCPUs (AMD EPYC).", "PBEsol relaxation of a clean slab, 2 runs (68 atoms): 102 to 340 s each on 16 vCPUs (Intel Xeon).", "search for sites and paths on the learned potential PET-MAD-S v1.6.0 (69 atoms): 288 s on 8 vCPUs (AMD EPYC).", "PBEsol single points that steer the search in the DFT code, 2 runs (69 atoms): 143 to 281 s each on 16 vCPUs (Intel Xeon).", "search for sites and paths on the learned potential PET-OMAD-S v1.0.0, corrected to the DFT points so far, 3 runs (69 atoms): 185 to 315 s each on 8 vCPUs (AMD EPYC, Intel Xeon).", "PBEsol points that settle a minimum, and its search for lower states, in the DFT code, 2 runs (69 atoms): 236 to 267 s each on 16 vCPUs (AMD EPYC).", "PBEsol points that settle a saddle, and its search for lower states, in the DFT code (69 atoms): 409 s on 16 vCPUs (AMD EPYC 9755).", "PBEsol single point of a clean slab, with the search for lower states, in the DFT code (68 atoms): 247 s on 16 vCPUs (AMD EPYC).", "PBEsol states of a free atom in the DFT code (1 atoms): 10 s on 8 vCPUs (AMD EPYC).", "r²SCAN+rVV10 single point of a clean slab, with the search for lower states, in the DFT code (68 atoms): 1,183 s on 16 vCPUs (AMD EPYC).", "r²SCAN+rVV10 states of a free atom in the DFT code (1 atoms): 34 s on 8 vCPUs (AMD EPYC).", "r²SCAN+rVV10 points that settle a minimum, and its search for lower states, in the DFT code (69 atoms): 6,105 s on 16 vCPUs (Intel Xeon).", "RPBE relaxation of a bulk metal in the DFT code (1 atoms): 9 s on 8 vCPUs (AMD EPYC).", "RPBE relaxation of a clean slab, 2 runs (68 atoms): 87 to 258 s each on 16 vCPUs (AMD EPYC, Intel Xeon).", "RPBE single point of a clean slab, with the search for lower states, in the DFT code (68 atoms): 279 s on 16 vCPUs (AMD EPYC).", "RPBE states of a free atom in the DFT code (1 atoms): 9 s on 8 vCPUs (AMD EPYC).", "RPBE points that settle a minimum, and its search for lower states, in the DFT code (69 atoms): 298 s on 16 vCPUs (AMD EPYC)."]}